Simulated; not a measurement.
{"formula": "Nb2V3Fe", "space_group": "P6_3/mmc", "property": "magnetic moments under pressure", "method": {"name": "r²SCAN, from cells of slightly less and more volume with the shape and atoms relaxed, at 0 K", "program": "dft", "known_error": "In our tests of r²SCAN on three strongly magnetic metals, the net moment's fall with pressure was within 12% of the measured one in two of them, but three times too small in YFe₂, and in 29 crystals whose d ln m/d ln V was 1 or more, another meta-GGA found no magnetic order in half, and typically differed by a factor of two in the rest."}, "notes": ["The remaining notes are on the crystal's structure and ground state.", "r²SCAN can give a metal moments that are too large, or that the real one lacks, and can choose the wrong order."], "values": {"log_moment_slope_with_log_volume": 5.43, "hydrostatic_bulk_modulus_GPa": 188}, "structure": {"cell": {"a": 5.016, "c": 8.055}, "sites": [["Nb", "4f", "1/3", "2/3", 0.0581], ["V", "6h", 0.8318, 0.6636, 0.25], ["Fe", "2a", 0, 0, 0]], "relaxed_in": "r²SCAN", "starting_structure": "a calculated one from the Open Quantum Materials Database"}, "ground_state": {"method": "r²SCAN", "program": "dft", "energy_above_hull_meV_per_atom": 0, "magnetic_order": "ferromagnetic"}, "notes_on_the_results": {"notes": ["With 2% less and more volume (steps of 0.02 in ln V), and the shape and atoms relaxed, in the same magnetic order, the pressure changes by +3.93 and −3.59 GPa, which is a bulk modulus of 188 GPa. Each 1% of volume changes a by 0.33% and c by 0.34%.", "The integral of the spin density's size, which is 0.47 μB per atom, changes by −10.57% when squeezed and by +11.15% when stretched, so d ln m/d ln V is 5.43. The net moment changes by +0.004 and −0.013 μB per formula unit."]}, "run_times": {"this_property": ["r²SCAN relaxation in a fixed cell, 7 runs (12 atoms, 600 k-points, spin-polarised): from 17 s to 29 s (both of those: 2 steps) on 16 vCPUs (AMD EPYC), summing to 2.7 min."]}}